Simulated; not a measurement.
{"formula": "GeTe2", "space_group": "I-42d", "property": "large polarons", "method": {"name": "r²SCAN+rVV10, by Fröhlich's model and Feynman's solution of it, from the band masses, the Born charges and the vibrations at Γ, with the response to a field in r²SCAN", "program": "dft", "known_error": "In our tests on six simple semiconductors and halides, the electrons' coupling lay within 20% of the value that follows from measurements in five (listed by Devreese, arXiv:cond-mat/0004497) and was half of it in CuCl (whose measured phonon we took from memory), and holes, edges of d or f bands and compounds of Pb, Bi or Po weren't tested."}, "notes": ["Spin–orbit coupling is left out. Where an edge is made of the levels of Te, other than s levels, it can change that carrier's mass severalfold, and the other values change with the mass.", "Masses are in electron masses, at the polar phonons' energy from each band edge, and α is the Fröhlich coupling. The model leaves out short-range forces, which can trap a carrier whatever its α.", "Here k is in the reciprocal vectors of the cell that is given.", "The remaining notes are on the crystal's structure and ground state.", "With spin–orbit coupling a gap in r²SCAN+rVV10 is usually too narrow, so it needn't be nearer the real one than the gap without."], "caution": "Some of these results are doubtful; see the notes after them.", "values": {"electron_frohlich_coupling": null, "electron_polaron_binding_meV": null, "electron_polaron_mass_m_e": null, "hole_frohlich_coupling": null, "hole_polaron_binding_meV": null, "hole_polaron_mass_m_e": null, "mean_longitudinal_polar_phonon_meV": null}, "structure": {"cell": {"a": 6.147, "c": 10.747}, "sites": [["Ge", "4a", 0, 0, 0], ["Te", "8d", 0.2611, 0.25, 0.125]], "relaxed_in": "r²SCAN+rVV10", "starting_structure": "a calculated one from the Alexandria database"}, "ground_state": {"method": "r²SCAN+rVV10", "program": "dft", "energy_above_hull_meV_per_atom": 25, "magnetic_order": "none"}, "notes_on_the_results": {"notes": ["A polar vibration is so soft that the coupling depends on small errors in the forces. The lowest polar one lies at 36 cm⁻¹, and its kinetic energy is 93% Te. Adding (2.5 meV)² to the square of each vibration's energy changes the coupling by more than our limit of 8%.", "ε∞ is 10.90 and ε₀ is 14.9, and 1/ε∞ − 1/ε₀, as a mean over directions, is 0.0248. The longitudinal polar modes that screen most lie between 5 and 30 meV. One mean stands for them only roughly. Of all this, only ε∞ counts as a value.", "Electrons, at the zone-boundary point k = (0, 0, 1): the conductivity mass is 0.37, and α uses ⟨√m⟩² = 0.36, over 2 bands. Summed over the polar modes, α is 0.59, and with a mean phonon of 10 meV the length √(ħ/2mω) is 31.7 Å. The polaron is bound by 6.1 meV, and its mass is 0.41. None of these numbers for the electrons counts as a value, since they rest on that soft vibration.", "Holes, at Γ: the conductivity mass is 0.30, and α uses ⟨√m⟩² = 0.33. Summed over the polar modes, α is 0.58, and with a mean phonon of 10 meV the length √(ħ/2mω) is 33.6 Å. The polaron is bound by 5.9 meV, and its mass is 0.34. By direction and band, the masses run from about 0.17 to 0.52 or more, so one mass stands for them only roughly. None of these numbers for the holes counts as a value, since they rest on that soft vibration.", "With so narrow a calculated gap, ε∞ and a light band's mass can be far off, and the polarons' values with them.", "The remaining notes are on the crystal's structure and ground state.", "In r²SCAN+rVV10, a gap as narrow as this crystal's is often half the real one, or less."]}, "run_times": {"this_property": ["r²SCAN+rVV10 finite-difference Γ-point phonons with their ground state (6 atoms, 5×5×5 k-mesh): 19 s on 16 vCPUs (AMD EPYC).", "r²SCAN DFPT permittivity and Born charges with their ground state (6 atoms, 5×5×5 k-mesh, further k-points of its own for the field's response): 25 s on 16 vCPUs (AMD EPYC).", "r²SCAN+rVV10 single point with band energies, 2 runs (6 atoms, 5×5×5 k-mesh, bands at 49 k-points): 16 to 17 s each on 4 vCPUs (AMD EPYC).", "Together these used 14 vCPU-minutes."]}}